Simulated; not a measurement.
{"formula": "GaAl3N4", "space_group": "Cm", "property": "elastic stiffness", "method": {"name": "r²SCAN, from the stresses under strains of about 1% with the atoms relaxed, at 0 K", "program": "dft", "known_error": "In our tests of r²SCAN on semiconductors and insulators without moments, the bulk modulus was typically 6% from the measured one (167 crystals), and the shear modulus 4%, mostly too high (57)."}, "notes": ["The constants are the independent ones, in Voigt's notation, with x along a and y in the plane of a and b.", "The first three moduli are a polycrystal's, as Hill's means of Reuss's and Voigt's bounds, and they give the sound speeds and the Debye temperature. The hydrostatic bulk modulus is a single crystal's, in the limit of zero pressure. The minimum conductivity is Cahill's estimate of what vibrations alone would carry in the same solid fully disordered, at high temperature, and isn't the crystal's.", "An elastically stable crystal can still have unstable vibrations.", "The remaining notes are on the crystal's structure and ground state.", "The gap in r²SCAN is typically 20 to 30% too narrow, by our tests."], "values": {"bulk_modulus_GPa": 208, "shear_modulus_GPa": 127, "young_modulus_GPa": 317, "poisson_ratio": 0.25, "elastically_stable": true, "elastic_constants_GPa": {"C11": 372, "C12": 111, "C13": 124, "C22": 397, "C23": 128, "C33": 374, "C44": 125, "C55": 137, "C66": 119, "C15": 16.4, "C25": -15.3, "C35": -14.3, "C46": -6.7}, "density_g_per_cm3": 4.03, "hydrostatic_bulk_modulus_GPa": 207, "bulk_modulus_bounds_GPa": [207, 208], "shear_modulus_bounds_GPa": [126, 128], "universal_anisotropy_index": 0.06, "bulk_over_shear_modulus": 1.63, "young_moduli_along_x_y_z_GPa": [314, 338, 308], "linear_compressibilities_along_x_y_z_per_TPa": [1.69, 1.54, 1.59], "longitudinal_sound_speed_km_per_s": 9.68, "transverse_sound_speed_km_per_s": 5.62, "mean_sound_speed_km_per_s": 6.24, "debye_temperature_K": 844, "minimum_lattice_thermal_conductivity_W_per_m_K": 2.4}, "structure": {"cell": {"a": 11.437, "b": 3.125, "c": 5.41, "beta": 118.23}, "sites": [["Ga", "2a", 0, 0, 0], ["Al", "2a", 0.2479, 0, 0.5825], ["Al", "2a", 0.4992, 0, 0.4999], ["Al", "2a", 0.7503, 0, 0.0836], ["N", "2a", 0.1937, 0, 0.1936], ["N", "2a", 0.4357, 0, 0.7633], ["N", "2a", 0.6886, 0, 0.6899], ["N", "2a", 0.9389, 0, 0.2791]], "relaxed_in": "r²SCAN", "starting_structure": "an ordered model of a disordered alloy, made by putting other elements into a structure from the Materials Project or the Crystallography Open Database and relaxing it with the learned potential PET-OMat"}, "ground_state": {"method": "r²SCAN", "program": "dft", "energy_above_hull_meV_per_atom": 5, "magnetic_order": "none"}, "run_times": {"this_property": ["r²SCAN relaxation in a fixed cell for the elastic constants, 8 runs (8 atoms, 243 k-points): from 11 s to 36 s (both of those: 4 steps) on 4 vCPUs, summing to 2.7 min."]}}